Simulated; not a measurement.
{"formula": "Ca2Y3NpN6", "space_group": "C2/m", "property": "band gap", "method": {"name": "HSE06, without phonons or spin–orbit coupling", "program": "dft", "known_error": "We have no test on such magnets, and in our tests on four magnetic dioxides of actinides HSE06 missed the measured gap by 0.3 eV on average."}, "notes": ["Whether the gap is direct is judged in the zone of the magnetic cell, which is twice as large as the crystal's primitive cell and folds its bands.", "Spin–orbit coupling, which is left out, splits a partly filled f shell, and may change this gap markedly.", "The remaining notes are on the crystal's structure and ground state.", "A partly filled 5f shell has several states in r²SCAN, and a calculation can end in one that is up to 0.1 eV per atom above the lowest, with another gap and another ranking of the magnetic orders.", "The ground state's moments on neptunium are the spins alone, without the orbital moments that spin–orbit coupling brings. The real moments on neptunium, and their order, may be quite different, or they may vanish.", "r²SCAN puts the filled 5f levels of neptunium too high and the empty ones too low, so the real gap may be much wider than r²SCAN's.", "r²SCAN can choose the wrong magnetic order, or give one to a crystal that really has none."], "caution": "The crystal's structure or ground state is in some doubt; see the notes after the results.", "values": {"band_gap_eV": 1.7, "gap_type": "indirect", "least_direct_gap_eV": 2.06, "band_gap_with_spin_orbit_eV": null}, "structure": {"cell": {"a": 5.993, "b": 10.427, "c": 5.972, "beta": 108.95}, "sites": [["Ca", "4g", 0, 0.1681, 0], ["Y", "2c", 0, 0, 0.5], ["Y", "4h", 0, 0.3286, 0.5], ["Np", "2b", 0, 0.5, 0], ["N", "4i", 0.2869, 0, 0.2337], ["N", "8j", 0.2456, 0.3442, 0.2605]], "relaxed_in": "r²SCAN", "starting_structure": "a calculated one from the Alexandria database"}, "ground_state": {"method": "r²SCAN", "program": "dft", "energy_above_hull_meV_per_atom": 20, "band_gap_eV": 0.57, "band_gap_with_spin_orbit_eV": 0.43, "magnetic_order": "antiferromagnetic", "kind_of_order_is_decided_in_this_method": false}, "notes_on_the_results": {"notes": ["HSE06 with spin–orbit coupling isn't set up here for magnets. The change that the coupling makes in r²SCAN would leave a gap of 1.56 eV, but what it does to this partly filled shell there needn't hold in HSE06.", "The remaining notes are on the crystal's structure and ground state.", "The magnetic order is undecided, since the lowest states are too close to rank with confidence.", "The magnetic order is in doubt, since the runs that ranked the orders may have filled the orbitals differently."]}, "run_times": {"this_property": ["HSE06 single point with band energies, 2 runs (24 atoms, 24 k-points, bands at 5 k-points, spin-polarised): 10 to 13 min each on 16 vCPUs.", "PBEsol+U single point, 2 runs (24 atoms, 8 k-points, spin-polarised): 29 to 45 s each on 4 vCPUs (Intel Xeon).", "PBEsol+U search for the lowest filling of the orbitals (24 atoms, 8 k-points, spin-polarised, light settings): 2.4 min on 4 vCPUs (Intel Xeon).", "Together these used 6.4 vCPU-hours."]}}